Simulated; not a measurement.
{"formula": "Sc2RhGe2", "space_group": "P4/mbm", "property": "Bader charges", "method": {"name": "r²SCAN, with Bader's analysis of the density", "program": "our DFT code", "known_error": "In our tests on over 100 crystals, our DFT code's and VASP's mean charges of an element differed by 0.01 e in the median, and by about 0.3 e at most, in perchlorates, where our DFT code's match a calculation with all the electrons."}, "notes": ["A Bader charge is not an oxidation state: in a salt it's usually smaller, and in an alloy it also counts how the atoms share the space.", "Our own script averages the atoms' charges, and gives any maximum of the density on a bond between two like atoms of a non-metal or metalloid to those atoms.", "Electrons between the atoms, as in an electride, count as an atom's unless the density has a maximum there."], "values": {"mean_charges_e": {"Sc": 1.53, "Rh": -1.06, "Ge": -1.0}, "mean_basin_volumes_Å3": {"Sc": 11.4, "Rh": 23.0, "Ge": 20.6}}, "structure": {"cell": {"a": 6.484, "c": 4.135}, "sites": [["Sc", "4g", 0.1712, 0.6712, 0], ["Rh", "2b", 0, 0, 0.5], ["Ge", "4h", 0.3623, 0.8623, 0.5]], "relaxed_in": "r²SCAN", "starting_structure": "a calculated one from the Open Quantum Materials Database"}, "ground_state": {"method": "r²SCAN", "program": "our DFT code", "energy_above_hull_meV_per_atom": 11, "magnetic_order": "none"}, "run_times": {"this_property": ["Our DFT code, r²SCAN single point with Bader charges (10 atoms, 504 k-points): 25 s on 4 vCPUs (AMD EPYC)."]}}